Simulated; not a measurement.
{"formula": "In5Ti2Cl12", "space_group": "C2/m", "property": "magnetic ground state among collinear orders", "method": {"name": "r²SCAN+U+rVV10 (U = 1.4 eV on Ti)", "program": "dft", "known_error": "On oxides and halides with a U in our tests, it told rightly whether a magnet has a net moment or is an antiferromagnet in 158 of 184, missed measured ordered moments by 0.3 μB on average, and gave an order to 10 of 11 that really have none. Its competing phases and elements may have used any of our builds. Put on one zero, their energies agreed within 0.13 meV per atom in nine of ten, but about one magnetic run in fifty ended in another state."}, "notes": ["The moments are spins alone, and a site's is that within a sphere whose radius is about 0.4 of its atom's shortest bond.", "A label such as In1 counts that element's sites, in the structure's order.", "In our tests on five chlorides and bromides, the gap in r²SCAN with a U was up to 1.5 eV too narrow.", "A U can give moments to a compound with one d electron that really has none, as it does the metal SrVO₃, and VO₂, whose ions really pair."], "caution": "Some of these results are doubtful; see the notes after them.", "structure": {"cell": {"a": 15.644, "b": 7.279, "c": 8.769, "beta": 92.74}, "sites": [["In", "2a", 0, 0, 0], ["In", "4i", 0.2879, 0, 0.1954], ["In", "4i", 0.2715, 0, 0.7563], ["Ti", "4h", 0, 0.2593, 0.5], ["Cl", "4i", -0.021, 0, 0.3136], ["Cl", "4i", 0.5145, 0, 0.6984], ["Cl", "8j", 0.1473, 0.2493, 0.4714], ["Cl", "8j", 0.1302, 0.2479, 0.0221]], "relaxed_in": "r²SCAN+U+rVV10 (U = 1.4 eV on Ti)", "starting_structure": "a calculated one from the Alexandria database"}, "values": {"magnetic_order": "antiferromagnetic", "kind_of_order_is_decided_in_this_method": true, "net_moment_μB_per_formula_unit": 0.0, "site_moments_μB": {"In1": [0.28, -0.28], "Ti": [0.79, -0.79], "Cl1": [0.03, -0.03], "Cl4": [0.06, -0.06]}, "list_of_orders": [{"order": "the ground state's order (spins opposed in all of the Ti–Ti pairs at 3.58 Å, none at 3.75 Å, half at 7.82 Å and none at 8.77 Å)", "energy_meV_per_magnetic_atom": -11.1}, {"order": "spins opposed in all of the Ti–Ti pairs at 3.58 Å, none at 3.75 Å, half at 7.82 Å and all at 8.77 Å", "energy_meV_per_magnetic_atom": -6.3}, {"order": "spins opposed in all of the Ti–Ti pairs at 3.58 Å, all at 3.75 Å, none at 7.82 Å and none at 8.77 Å", "energy_meV_per_magnetic_atom": -4.9}, {"order": "spins opposed in none of the Ti–Ti pairs at 3.58 Å, none at 3.75 Å, all at 7.82 Å and none at 8.77 Å", "energy_meV_per_magnetic_atom": -4.5}, {"order": "parallel spins", "energy_meV_per_magnetic_atom": 0}]}, "ground_state": {"method": "r²SCAN+U+rVV10", "program": "dft", "energy_above_hull_meV_per_atom": 54}, "notes_on_the_results": {"notes": ["By their coarse meshes of k-points, the list's energies can be several meV off.", "The crystal's relaxation moved far from the starting structure.", "Spins are opposed in all of the Ti–Ti pairs at 3.50 Å and in none at 3.78 Å. The spins form (110) layers 3.2 to 3.4 Å apart, two up and two down.", "This is the lowest state found from 18 collinear starts. The list's distances and energies, per Ti, are from rougher runs with fewer k-points, on the structure relaxed from parallel spins. With the two compared states relaxed and with the full k-points, this state lies 15.6 meV per Ti below parallel spins. The list leaves out further states, from −2.0 up.", "The electrons with a U may settle in several states, and this is the lowest that a search found in this cell."]}}